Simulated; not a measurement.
{"formula": "In6Sn8S19", "space_group": "P1", "property": "electric field gradients and quadrupole couplings", "method": {"name": "r²SCAN", "program": "dft", "known_error": "In our tests on 74 crystals, 83 quadrupole couplings of various elements lay typically 10% from the measured ones, and within 25% four times in five, though small ones can be far off."}, "notes": ["The gradients are for atoms at rest. Vzz is the tensor's principal value of largest size. A coupling is the size of eQVzz/h, for the isotope's tabulated quadrupole moment Q (Stone, IAEA, INDC(NDS)-0833, 2021). A site's number counts its element's sites in the structure's order.", "Spin–orbit coupling is left out, which can move the gradients at and beside In and Sn. In our tests it moved some heavy elements' by next to nothing, and Bi's in Bi₂Se₃ by over half."], "caution": "Some of these results are doubtful; see the notes after them.", "values": {"sites": {"In1": {"Vzz_1e21_V_per_m2": -8.83, "asymmetry": 0.41, "Vzz_axis": "towards a neighbouring S", "isotope": "115In", "quadrupole_coupling_size_MHz": 165, "highest_NQR_line_MHz": 27.1}, "In2": {"Vzz_1e21_V_per_m2": -10.8, "asymmetry": 0.36, "Vzz_axis": "towards a neighbouring S", "isotope": "115In", "quadrupole_coupling_size_MHz": 202, "highest_NQR_line_MHz": 33.3}, "In3": {"Vzz_1e21_V_per_m2": -4.36, "asymmetry": 0.81, "Vzz_axis": "at 14° to its shortest bond (to S)", "isotope": "115In", "quadrupole_coupling_size_MHz": 81.4, "highest_NQR_line_MHz": 12.8}, "In4": {"Vzz_1e21_V_per_m2": 3.37, "asymmetry": 0.93, "Vzz_axis": "at 82° to its shortest bond (to S)", "isotope": "115In", "quadrupole_coupling_size_MHz": 62.9, "highest_NQR_line_MHz": 9.7}, "In5": {"Vzz_1e21_V_per_m2": 8.0, "asymmetry": 0.37, "Vzz_axis": "towards a neighbouring S", "isotope": "115In", "quadrupole_coupling_size_MHz": 149, "highest_NQR_line_MHz": 24.6}, "In6": {"Vzz_1e21_V_per_m2": 9.54, "asymmetry": 0.34, "Vzz_axis": "towards a neighbouring S", "isotope": "115In", "quadrupole_coupling_size_MHz": 178, "highest_NQR_line_MHz": 29.4}, "Sn1": {"Vzz_1e21_V_per_m2": -7.8, "asymmetry": 0.31}, "Sn2": {"Vzz_1e21_V_per_m2": -8.04, "asymmetry": 0.95}, "Sn3": {"Vzz_1e21_V_per_m2": -8.9, "asymmetry": 0.38}, "Sn4": {"Vzz_1e21_V_per_m2": -9.13, "asymmetry": 0.44}, "Sn5": {"Vzz_1e21_V_per_m2": -12.9, "asymmetry": 0.55}, "Sn6": {"Vzz_1e21_V_per_m2": -11.2, "asymmetry": 0.39}, "Sn7": {"Vzz_1e21_V_per_m2": -9.98, "asymmetry": 0.42}, "Sn8": {"Vzz_1e21_V_per_m2": -2.55, "asymmetry": 0.89}, "S1": {"Vzz_1e21_V_per_m2": -5.91, "asymmetry": 0.46, "isotope": "33S", "quadrupole_coupling_size_MHz": 9.91, "highest_NQR_line_MHz": 5.13}, "S2": {"Vzz_1e21_V_per_m2": -4.19, "asymmetry": 0.1, "isotope": "33S", "quadrupole_coupling_size_MHz": 7.02, "highest_NQR_line_MHz": 3.52}, "S3": {"Vzz_1e21_V_per_m2": -4.99, "asymmetry": 0.36, "isotope": "33S", "quadrupole_coupling_size_MHz": 8.37, "highest_NQR_line_MHz": 4.27}, "S4": {"Vzz_1e21_V_per_m2": 3.4, "asymmetry": 0.77, "isotope": "33S", "quadrupole_coupling_size_MHz": 5.71, "highest_NQR_line_MHz": 3.12}, "S5": {"Vzz_1e21_V_per_m2": -5.48, "asymmetry": 0.5, "isotope": "33S", "quadrupole_coupling_size_MHz": 9.19, "highest_NQR_line_MHz": 4.78}, "S6": {"Vzz_1e21_V_per_m2": -6.95, "asymmetry": 0.9, "isotope": "33S", "quadrupole_coupling_size_MHz": 11.7, "highest_NQR_line_MHz": 6.56}, "S7": {"Vzz_1e21_V_per_m2": -3.2, "asymmetry": 0.15, "isotope": "33S", "quadrupole_coupling_size_MHz": 5.37, "highest_NQR_line_MHz": 2.69}, "S8": {"Vzz_1e21_V_per_m2": 6.6, "asymmetry": 0.89, "isotope": "33S", "quadrupole_coupling_size_MHz": 11.1, "highest_NQR_line_MHz": 6.23}, "S9": {"Vzz_1e21_V_per_m2": 4.27, "asymmetry": 0.52, "isotope": "33S", "quadrupole_coupling_size_MHz": 7.17, "highest_NQR_line_MHz": 3.74}, "S10": {"Vzz_1e21_V_per_m2": -1.22, "asymmetry": 0.9, "isotope": "33S", "quadrupole_coupling_size_MHz": 2.04, "highest_NQR_line_MHz": 1.15}, "S11": {"Vzz_1e21_V_per_m2": 4.02, "asymmetry": 0.5, "isotope": "33S", "quadrupole_coupling_size_MHz": 6.74, "highest_NQR_line_MHz": 3.51}, "S12": {"Vzz_1e21_V_per_m2": 5.89, "asymmetry": 0.68, "isotope": "33S", "quadrupole_coupling_size_MHz": 9.88, "highest_NQR_line_MHz": 5.31}, "S13": {"Vzz_1e21_V_per_m2": 5.55, "asymmetry": 0.43, "isotope": "33S", "quadrupole_coupling_size_MHz": 9.31, "highest_NQR_line_MHz": 4.8}, "S14": {"Vzz_1e21_V_per_m2": -1.96, "asymmetry": 0.84, "isotope": "33S", "quadrupole_coupling_size_MHz": 3.29, "highest_NQR_line_MHz": 1.83}, "S15": {"Vzz_1e21_V_per_m2": 8.53, "asymmetry": 0.46, "isotope": "33S", "quadrupole_coupling_size_MHz": 14.3, "highest_NQR_line_MHz": 7.41}, "S16": {"Vzz_1e21_V_per_m2": -3.87, "asymmetry": 0.55, "isotope": "33S", "quadrupole_coupling_size_MHz": 6.5, "highest_NQR_line_MHz": 3.41}, "S17": {"Vzz_1e21_V_per_m2": -4.41, "asymmetry": 0.2, "isotope": "33S", "quadrupole_coupling_size_MHz": 7.39, "highest_NQR_line_MHz": 3.72}, "S18": {"Vzz_1e21_V_per_m2": -3.55, "asymmetry": 0.14, "isotope": "33S", "quadrupole_coupling_size_MHz": 5.95, "highest_NQR_line_MHz": 2.99}, "S19": {"Vzz_1e21_V_per_m2": -6.27, "asymmetry": 0.51, "isotope": "33S", "quadrupole_coupling_size_MHz": 10.5, "highest_NQR_line_MHz": 5.48}}}, "structure": {"cell": {"a": 3.847, "b": 14.985, "c": 15.052, "alpha": 62.83, "beta": 83.24, "gamma": 82.57}, "sites": [["In", "1a", 0, 0, 0], ["In", "1a", 0.0483, 0.7154, 0.2246], ["In", "1a", 0.2321, 0.2015, 0.3478], ["In", "1a", 0.2779, 0.7511, 0.7063], ["In", "1a", 0.422, 0.9365, 0.2467], ["In", "1a", 0.6258, 0.7792, 0.9765], ["Sn", "1a", 0.3106, 0.2611, 0.0542], ["Sn", "1a", 0.3547, 0.3155, 0.7573], ["Sn", "1a", 0.4743, 0.6398, 0.4863], ["Sn", "1a", 0.5797, 0.0835, 0.7337], ["Sn", "1a", 0.7076, 0.4021, 0.4761], ["Sn", "1a", 0.7084, 0.4535, 0.1864], ["Sn", "1a", 0.7626, 0.9666, 0.5192], ["Sn", "1a", 0.8076, 0.5136, 0.8762], ["S", "1a", 0.0383, 0.2271, 0.6719], ["S", "1a", 0.0982, 0.9101, 0.8869], ["S", "1a", 0.1364, 0.6632, 0.085], ["S", "1a", 0.1677, 0.3868, 0.3275], ["S", "1a", 0.2154, 0.9433, 0.644], ["S", "1a", 0.2672, 0.4613, 0.0087], ["S", "1a", 0.3108, 0.0074, 0.3828], ["S", "1a", 0.3468, 0.5592, 0.7475], ["S", "1a", 0.4812, 0.1183, 0.8974], ["S", "1a", 0.5229, 0.8603, 0.111], ["S", "1a", 0.5657, 0.5991, 0.3274], ["S", "1a", 0.6939, 0.1511, 0.4776], ["S", "1a", 0.7328, 0.7018, 0.8451], ["S", "1a", 0.7786, 0.2632, 0.2089], ["S", "1a", 0.8265, 0.7804, 0.5764], ["S", "1a", 0.8728, 0.3306, 0.9016], ["S", "1a", 0.9109, 0.0547, 0.1401], ["S", "1a", 0.9484, 0.8056, 0.3358], ["S", "1a", 1.0098, 0.4948, 0.5538]], "relaxed_in": "r²SCAN", "starting_structure": "a calculated one from the Materials Project"}, "ground_state": {"method": "r²SCAN", "program": "dft", "energy_above_hull_meV_per_atom": 22, "magnetic_order": "none"}, "notes_on_the_results": {"notes": ["By Löwdin's projections, In1's p orbital along the axis of Vzz holds 0.54 electrons, and the two across it 0.50 each on average; In2's p orbital along the axis of Vzz holds 0.55 electrons, and the two across it 0.50 each on average; In6's p orbital along the axis of Vzz holds 0.47 electrons, and the two across it 0.52 each on average. These counts move charge from anions to cations, so they compare only between sites with like neighbours, and to about 0.03 electron. In our tests an imbalance of under 0.2 electron followed the gradient poorly.", "Where the asymmetry is near 1, Vzz's sign and axis say little.", "The remaining notes are on the crystal's structure and ground state.", "At its size, the gap in r²SCAN is typically 20 to 40% too narrow, by our tests, and can be under half the real one."]}, "run_times": {"this_property": ["r²SCAN single point with electric field gradients (33 atoms, 60 k-points): 46 s on 16 vCPUs (AMD EPYC).", "r²SCAN single point (33 atoms, 60 k-points): 84 s on 16 vCPUs (AMD EPYC).", "Together these used 35 vCPU-minutes."]}}